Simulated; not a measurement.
{"formula": "MnZrSe3", "space_group": "P2_1/m", "property": "relaxed structure and formation energy", "method": {"name": "r²SCAN+rVV10", "program": "dft"}, "notes": ["A learned potential took the relaxation's first steps, and DFT finished it. No distortion of lower symmetry was looked for, except any that an order of spins or orbitals brings, so the crystal may be unstable against one.", "The hull is built from a list of measured and predicted phases of these elements, in the same method. Most of those were relaxed by a learned potential and then loosely by DFT, which in a few left the potential's cell as it was.", "In our tests the cohesive energies of 22 transition metals missed by 0.4 eV per atom on average, and a compound carries its elements' errors in proportion.", "A label such as Se1 counts that element's sites, in the structure's order.", "The formation energy is relative to antiferromagnetic δ-Mn (lower in r²SCAN+rVV10 than its usual form), ω-Zr (lower in r²SCAN+rVV10 than its usual form) and trigonal Se.", "Our list of phases has no other structure of this formula, so none was compared.", "A non-collinear magnetic order, of which none was calculated, may be lower.", "Without a U, the gap in r²SCAN+rVV10 of a compound with moments on an open d shell can be several times too narrow.", "r²SCAN+rVV10 can choose the wrong magnetic order, or give one to a crystal that really has none."], "caution": "Some of these results are doubtful; see the notes after them.", "structure": {"cell": {"a": 6.672, "b": 3.812, "c": 9.355, "beta": 101.24}, "sites": [["Mn", "2e", 0.2052, 0.25, 0.4767], ["Zr", "2e", 0.358, 0.25, 0.8348], ["Se", "2e", -0.0184, 0.25, 0.6782], ["Se", "2e", 0.5347, 0.25, 0.3462], ["Se", "2e", 0.7429, 0.25, -0.007]], "relaxed_in": "r²SCAN+rVV10", "before_relaxation": {"source": "a calculated one from the Alexandria database", "space_group": "P2_1/m", "cell": {"a": 7.192, "b": 3.917, "c": 9.771, "beta": 95.99}, "sites": [["Mn", "2e", 0.1127, 0.25, 0.3922], ["Zr", "2e", 0.4393, 0.25, 0.8346], ["Se", "2e", 0.1052, 0.25, 0.6575], ["Se", "2e", 0.4323, 0.25, 0.3186], ["Se", "2e", 0.7302, 0.25, 0.0266]]}}, "values": {"formation_energy_eV_per_atom": -1.275, "energy_above_hull_meV_per_atom": 39, "cohesive_energy_eV_per_atom": 4.78, "band_gap_eV": 0.35, "gap_is_direct": false, "least_direct_gap_eV": 0.42, "density_g_per_cm3": 5.45, "volume_Å3_per_atom": 23.33, "magnetic_order": "antiferromagnetic", "kind_of_order_is_decided_in_this_method": true, "net_moment_μB_per_formula_unit": 0.0, "dimensions_of_bonding": 3, "is_polar": false, "nearest_neighbours_Å": {"Mn–Se": 2.57, "Zr–Se": 2.65}, "neighbours": {"Mn": "6 Se at 2.57 to 2.88 Å and 1 Zr at 3.31 Å [MnSe₆ octahedron, uneven bonds, angles 79 to 97°]", "Zr": "6 Se at 2.65 to 2.74 Å and 1 Mn at 3.31 Å [ZrSe₆ octahedron]", "Se1": "3 Mn (2 at 2.57 and 1 at 2.62 Å) and 1 Zr at 2.65 Å", "Se2": "3 Mn (1 at 2.72 and 2 at 2.88 Å) and 2 Zr at 2.74 Å", "Se3": "3 Zr (2 at 2.67 and 1 at 2.70 Å)"}, "shortest_distances_of_other_pairs_Å": {"Mn–Mn": 3.43, "Zr–Zr": 3.81}, "lowest_mixture_of_other_formulas": [{"formula": "ZrSe2", "space_group": "P-3m1", "share_of_atoms": 0.6, "formation_energy_eV_per_atom": -1.57, "structure_is_from": "the Materials Project"}, {"formula": "MnSe", "space_group": "P6_3/mmc", "share_of_atoms": 0.4, "formation_energy_eV_per_atom": -0.93, "structure_is_from": "the Materials Project"}], "energy_above_that_mixture_meV_per_atom": 39}, "notes_on_the_results": {"notes": ["The crystal's relaxation moved far from the starting structure.", "Through its 6 Se, Mn shares a face with 1 Zr, edges with 6 Mn, and corners with 6 Zr. Through its 6 Se, Zr shares a face with 1 Mn, edges with 4 Zr, and corners with 6 Mn.", "The band gap is indirect, from the zone-boundary point k = (0, 0, 0.5) to Γ. The least direct gap lies at the zone-boundary point k = (0, 0, 0.5). Here k is in the reciprocal axes of the conventional cell."], "on_the_method": {"known_error": "On compounds with a large volume per atom in our tests, it missed measured formation enthalpies by 0.06 eV per atom and volumes by 1.7% on average. Its competing phases and elements may have used any of our builds. Put on one zero, their energies agreed within 0.13 meV per atom in nine of ten, but about one magnetic run in fifty ended in another state."}}, "run_times": {"relaxation_and_ground_state": ["The learned potential PET-OMat, first guess at the structure, which DFT may not use (10 atoms): 12 s on 4 vCPUs (AMD EPYC).", "r²SCAN+rVV10 single point (10 atoms, 36 k-points, spin-polarised): 13 s on 4 vCPUs (AMD EPYC).", "r²SCAN+rVV10 single point, 26 runs (spin-polarised): from 6 s (10 atoms, 84 k-points, light settings) to 32 s (20 atoms, 90 k-points, light settings) on 16 vCPUs (AMD EPYC), summing to 5.7 min.", "r²SCAN+rVV10 relaxation, 4 runs (spin-polarised): from 13 s (10 atoms, 80 k-points, 3 steps) to 50 s (20 atoms, 40 k-points, 9 steps) on 16 vCPUs (AMD EPYC), summing to 1.9 min.", "r²SCAN+rVV10 single point with band energies, 2 runs (10 atoms, 180 k-points, spin-polarised): 25 s (bands at 40 k-points) and 37 s (bands at 181 k-points) on 16 vCPUs (AMD EPYC).", "Together these used 2.4 vCPU-hours."]}}